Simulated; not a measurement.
{"material": "amorphous Si₆₅N₂₅H₁₀ at 2.243 g/cm³", "nominal_atomic_percent": {"H": 10.0, "N": 25.0, "Si": 65.0}, "how_its_cells_were_made": "Learned potentials (NEPs) cooled 6 melts of about 108 atoms (starting temperature 3100 to 3500 K) at 6.8 to 27 K/ps, at the stated density. Of several coolings of each, the amorphous one of lowest energy was annealed by the learned potential PET-MAD. The amorphous ones were 6 from NEP89. VASP, in r²SCAN+rVV10 without spin, then relaxed each glass's atoms at 0 K. Springs hindered gas molecules from forming while it was hot. The density is an input. So fast a quench leaves far more dangling bonds than a real film has, and the composition may really crystallise or unmix.", "cell": "Number 5 of 6. One cell's values scatter about the glass's.", "atoms_in_the_cell": {"H": 10, "N": 28, "Si": 71}, "structure": {"method": "A learned potential's quench, last relaxed in r²SCAN+rVV10 by our DFT code.", "cubic_cell_side_angstrom": 12.106, "positions_angstrom": {"H": [[7.28, 5.59, 4.26], [3.46, 8.08, 5.89], [2.1, 8.86, 8.53], [8.57, 7.88, 3.43], [2.03, 5.62, 9.24], [3.83, 6.72, 10.56], [5.97, 7.1, 2.94], [2.45, 10.57, 5.7], [7.98, 9.25, 2.15], [4.99, 8.49, 8.63]], "N": [[3.06, 7.32, 10.84], [0.3, 9.69, 4.33], [1.42, 8.11, 8.61], [2.03, 7.38, 3.74], [8.6, 4.63, 0.81], [2.19, 11.57, 3.27], [5.31, 8.74, 11.3], [10.95, 7.15, 8.08], [11.14, 7.38, 3.61], [0.24, 6.84, 10.74], [8.54, 5.69, 8.03], [0.83, 7.49, 5.93], [11.83, 9.78, 7.16], [10.98, 11.86, 5.36], [11.33, 1.64, 3.86], [3.9, 7.69, 1.43], [9.67, 6.19, 10.59], [10.21, 2.62, 1.63], [7.39, 7.45, 10.0], [10.99, 6.08, 1.03], [6.88, 10.09, 9.47], [6.38, 6.44, 0.38], [9.34, 6.7, 5.58], [9.63, 4.96, 3.39], [1.06, 7.97, 1.19], [7.37, 4.64, 10.48], [9.81, 9.37, 5.27], [8.4, 8.46, 7.53]], "Si": [[8.07, 9.69, 0.73], [3.32, 4.9, 5.9], [2.91, 0.08, 1.75], [4.84, 1.55, 7.41], [2.47, 7.06, 5.45], [0.59, 10.8, 3.02], [2.67, 2.65, 9.68], [5.37, 3.08, 0.63], [4.13, 4.58, 1.91], [2.36, 7.26, 2.07], [9.37, 7.02, 7.27], [5.21, 1.0, 1.81], [1.33, 3.21, 11.55], [7.01, 3.01, 9.94], [8.02, 1.17, 11.25], [0.19, 8.11, 7.42], [0.58, 9.66, 0.93], [0.08, 0.39, 9.5], [0.39, 6.62, 0.34], [11.61, 1.39, 5.56], [0.71, 4.42, 2.98], [8.19, 5.93, 9.71], [11.31, 10.21, 5.58], [8.53, 9.83, 6.42], [0.48, 7.99, 4.3], [10.0, 5.21, 11.99], [11.19, 3.52, 10.93], [10.17, 9.42, 10.09], [1.84, 3.45, 4.73], [7.04, 4.81, 0.09], [11.75, 2.47, 2.44], [2.64, 10.53, 0.01], [8.45, 4.28, 6.95], [11.55, 0.14, 11.79], [7.9, 2.23, 3.9], [3.53, 11.11, 9.98], [1.1, 1.36, 0.91], [8.06, 8.86, 9.2], [4.81, 2.61, 10.54], [1.73, 6.94, 9.84], [2.24, 0.48, 8.68], [1.73, 1.47, 6.18], [10.48, 10.15, 0.15], [9.68, 7.91, 4.4], [5.03, 0.23, 5.44], [2.98, 3.07, 7.4], [8.25, 1.24, 6.24], [10.73, 0.02, 3.61], [8.34, 0.07, 3.13], [4.06, 3.7, 4.04], [5.24, 9.49, 9.72], [5.57, 1.92, 3.95], [6.79, 7.89, 11.59], [10.87, 7.23, 9.88], [8.64, 5.3, 4.82], [10.08, 1.9, 0.01], [5.23, 0.57, 9.56], [10.31, 2.8, 6.93], [11.02, 5.85, 2.81], [11.28, 2.49, 8.89], [7.18, 11.37, 5.12], [11.1, 10.76, 8.44], [7.42, 11.77, 9.43], [1.94, 4.91, 1.09], [2.78, 11.81, 4.94], [5.26, 6.6, 1.73], [6.94, 2.63, 7.6], [9.08, 11.7, 7.69], [3.75, 8.47, 11.97], [7.22, 11.97, 1.02], [9.02, 3.73, 2.29]]}}, "density": {"method": "It's an input.", "g_per_cm3": 2.24}, "pressure": {"method": "The static pressure at that density, in r²SCAN+rVV10 by our DFT code.", "known_error": "It was within 1.5 GPa of VASP's in 19 films. It depends on the quench, and isn't a prediction of a deposited film's stress.", "gpa": -0.9}, "thermal_conductivity": {"method": "Calculated by the harmonic theory of Allen and Feldman, in r²SCAN+rVV10 without spin, by our plane-wave PAW DFT code. That relaxed the cell's atoms again at its volume, to 0.003 eV/Å, and found its force constants by perturbation theory, at 500 eV and the k-point (¼, ¼, ¼). They were interpolated to 4×4×4 wavevectors. The long-ranged forces of the Born charges are left out in this cell, and the levels there are smeared by 0.05 eV. A mode's diffusivity sums its couplings to the others by the heat flux, and we gave that sum's delta function a Gaussian's standard deviation of 1.3 meV, which is four spacings of the lower half of the modes. The modes have Bose–Einstein statistics, and the structure is frozen at every temperature. Anharmonicity, the long free paths of sound waves, any electrons' heat and a film's interfaces are left out.", "known_error": "It failed its check, and can read far too low. For 17 films of silicon nitride, silicon and carbon at room temperature, it gave a median 0.7 of the measured value, and 0.4 to 1.0 for eight in ten. It told them apart no better than one constant does. Hydrogenated silicon came out at a third of the measured value, and a bulk diamond-like carbon at under a tenth. Three carbon films read 0.8 to 1.5 at room temperature, and 0.4 to 0.9 at 100 K.", "cautions": ["Some of these results are doubtful; see the notes after them."], "at_300_k_w_per_m_k": 0.722, "along_x_y_and_z_at_300_k_w_per_m_k": [0.671, 0.643, 0.852], "by_temperature_w_per_m_k": {"100 K": 0.378, "150 K": 0.527, "200 K": 0.622, "250 K": 0.682, "300 K": 0.722, "400 K": 0.77, "500 K": 0.796, "600 K": 0.811}, "notes_on_the_results": {"cautions": ["In this cell, halving or doubling the Gaussian changes the value at 100 K by 13%.", "Its response to a field was very uneven, or off by over 10% by the program's estimate, so it was run again without the field."]}}, "run_times": ["r²SCAN+rVV10 relaxation, perturbation theory with a field and Allen–Feldman sums in our DFT code (109 atoms): 1,960 s on 16 vCPUs (AMD EPYC).", "r²SCAN+rVV10 relaxation, perturbation theory and Allen–Feldman sums in our DFT code (109 atoms): 1,696 s on 16 vCPUs (AMD EPYC)."]}